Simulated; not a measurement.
{"formula": "CaLaAu4", "space_group": "I-4m2", "property": "relaxed structure and formation energy", "method": {"name": "r²SCAN", "program": "dft", "known_error": "On alloys and other crystals with few anions or none in our tests, it missed measured formation enthalpies by 0.05 eV per atom and volumes by 1.5% on average. Its competing phases and elements may have used any of our builds. Put on one zero, their energies agreed within 0.13 meV per atom in nine of ten, but about one magnetic run in fifty ended in another state."}, "notes": ["A learned potential took the relaxation's first steps, and DFT finished it. No distortion of lower symmetry was looked for, except any that an order of spins or orbitals brings, so the crystal may be unstable against one.", "The values with spin–orbit coupling rest on a further run, with no atom moved. All the others leave it out.", "The hull is built from a list of measured and predicted phases of these elements, in the same method. Most of those were relaxed by a learned potential and then loosely by DFT, which in a few left the potential's cell as it was.", "In our tests the cohesive energies of 22 transition metals missed by 0.4 eV per atom on average, and a compound carries its elements' errors in proportion.", "The states at the Fermi level are averaged over about 0.1 eV.", "A label such as Au1 counts that element's sites, in the structure's order.", "The formation energy is relative to fcc Ca, double hcp La and fcc Au."], "caution": "Some of these results are doubtful; see the notes after them.", "structure": {"cell": {"a": 4.036, "c": 18.142}, "sites": [["Ca", "2a", 0, 0, 0], ["La", "2c", 0, 0.5, 0.25], ["Au", "4e", 0, 0, 0.4263], ["Au", "4f", 0, 0.5, 0.6731]], "relaxed_in": "r²SCAN", "before_relaxation": {"source": "a calculated one from the Alexandria database", "space_group": "I-4m2", "cell": {"a": 4.064, "c": 18.322}, "sites": [["Ca", "2a", 0, 0, 0], ["La", "2c", 0, 0.5, 0.25], ["Au", "4e", 0, 0, 0.4262], ["Au", "4f", 0, 0.5, 0.6734]]}}, "values": {"formation_energy_eV_per_atom": -0.767, "energy_above_hull_meV_per_atom": 58, "cohesive_energy_eV_per_atom": 4.05, "band_gap_eV": 0.0, "states_at_fermi_level_per_eV_per_atom": 0.41, "unenhanced_sommerfeld_coefficient_mJ_per_K2_per_mol_of_atoms": 0.96, "density_g_per_cm3": 10.87, "volume_Å3_per_atom": 24.62, "magnetic_order": "none", "formation_energy_with_spin_orbit_eV_per_atom": -0.773, "band_gap_with_spin_orbit_eV": 0.0, "states_at_fermi_level_with_spin_orbit_per_eV_per_atom": 0.42, "dimensions_of_bonding": 3, "is_polar": false, "nearest_neighbours_Å": {"Au–Au": 2.67, "Ca–Au": 3.15, "La–Au": 3.18}, "neighbours": {"Ca": "12 Au (8 at 3.15 and 4 at 3.73 Å)", "La": "12 Au (8 at 3.18 and 4 at 3.78 Å) and 4 La at 4.04 Å", "Au1": "3 Au (1 at 2.67 and 2 at 2.71 Å), 4 Ca at 3.15 Å and 2 La at 3.78 Å", "Au2": "3 Au (2 at 2.71 and 1 at 2.79 Å), 4 La at 3.18 Å and 2 Ca at 3.73 Å"}, "lowest_mixture_of_other_formulas": [{"formula": "CaAu2", "space_group": "Imma", "share_of_atoms": 0.5, "formation_energy_eV_per_atom": -0.763, "structure_is_from": "the Materials Project"}, {"formula": "LaAu2", "space_group": "P6/mmm", "share_of_atoms": 0.5, "formation_energy_eV_per_atom": -0.885, "structure_is_by_analogy": true}], "energy_above_that_mixture_meV_per_atom": 57}, "notes_on_the_results": {"notes": ["In a separate calculation of its elastic constants at 0 K, a strain lowered the structure's energy, so it came out mechanically unstable. These values are for it undistorted.", "The crystal lies 58 meV per atom above another structure of this formula, one from OQMD in space group Imm2. That structure has a formation energy of −0.825 eV per atom and 23.2 Å³ per atom, and is listed with 6 atoms in its primitive cell. On its own mesh of k-points, that structure's gap is zero in r²SCAN.", "No lower state came from starting with parallel or opposed spins."]}, "run_times": {"relaxation_and_ground_state": ["The learned potential PET-MAD, first guess at the structure, which DFT may not use (6 atoms): 19 s on 4 vCPUs (AMD EPYC).", "r²SCAN single point, 10 runs: from 10 s (6 atoms, 243 k-points, light settings) to 82 s (12 atoms, 128 k-points, spin-polarised, light settings) on 4 vCPUs (Intel Xeon), summing to 4.5 min.", "r²SCAN single point (12 atoms, 144 k-points, spin-polarised, light settings): 26 s on 16 vCPUs (Intel Xeon).", "r²SCAN relaxation (6 atoms, 243 k-points, 5 steps): 20 s on 4 vCPUs (Intel Xeon).", "r²SCAN single point with band energies (6 atoms, 400 k-points, bands at 157 k-points): 42 s on 4 vCPUs (Intel Xeon).", "r²SCAN single point with density of states (6 atoms, 147 k-points, 1,176-point k-mesh for the density of states): 25 s on 4 vCPUs (Intel Xeon).", "r²SCAN+SOC single point with density of states (6 atoms, 147 k-points, 1,176-point k-mesh for the density of states): 36 s on 16 vCPUs (Intel Xeon).", "Together these used 42 vCPU-minutes."]}}